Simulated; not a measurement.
{"formula": "Li5Nb6O18", "space_group": "P1", "property": "band gap", "method": {"name": "HSE06, without phonons or spin–orbit coupling", "program": "dft", "known_error": "We have no test on such magnets, and in our tests on 44 magnetic insulators of 3d metals HSE06 missed the measured gap by 0.7 eV on average."}, "notes": ["Whether the gap is direct is left open, since the calculated cell is nearly 6 copies of a smaller one, whose bands it folds together.", "The remaining notes are on the crystal's structure and ground state.", "r²SCAN can choose the wrong magnetic order, or give one to a crystal that really has none."], "caution": "The crystal's structure or ground state is in some doubt; see the notes after the results.", "values": {"band_gap_eV": 2.31, "gap_type": null, "least_direct_gap_eV": null, "sizes_of_the_largest_moments_within_atomic_spheres_μB": {"O": 0.76}}, "structure": {"cell": {"a": 7.54, "b": 8.903, "c": 11.066, "alpha": 105.77, "beta": 95.29, "gamma": 113.27}, "sites": [["Li", "1a", 0, 0, 0], ["Li", "1a", -0.0083, 0.9805, 0.5012], ["Li", "1a", 0.165, 0.3285, 0.8285], ["Li", "1a", 0.3346, 0.6608, 0.6684], ["Li", "1a", 0.3255, 0.6504, 0.1701], ["Li", "1a", 0.4936, 0.9862, 0.5029], ["Li", "1a", 0.5011, 0.9951, 0.0052], ["Li", "1a", 0.6607, 0.3214, 0.3256], ["Li", "1a", 0.8295, 0.6548, 0.6589], ["Li", "1a", 0.8264, 0.6566, 0.1745], ["Nb", "1a", 0.1073, 0.6465, 0.3871], ["Nb", "1a", 0.1172, 0.6694, 0.8808], ["Nb", "1a", 0.2725, 0.9775, 0.2134], ["Nb", "1a", 0.2851, 0.0013, 0.7208], ["Nb", "1a", 0.4215, 0.3141, 0.528], ["Nb", "1a", 0.4375, 0.3218, 0.0513], ["Nb", "1a", 0.6152, 0.6614, 0.8925], ["Nb", "1a", 0.6078, 0.6534, 0.3817], ["Nb", "1a", 0.7789, 0.9886, 0.7149], ["Nb", "1a", 0.7795, -0.0082, 0.226], ["Nb", "1a", 0.9311, 0.3354, 0.0312], ["Nb", "1a", 0.9383, 0.3232, 0.553], ["O", "1a", 0.005, 0.9058, 0.6738], ["O", "1a", -0.0008, 0.9056, 0.179], ["O", "1a", 0.0049, 0.5292, 0.1779], ["O", "1a", 0.0122, 0.5407, 0.6838], ["O", "1a", 0.2506, 0.4137, 0.5589], ["O", "1a", 0.2454, 0.4043, 0.0537], ["O", "1a", 0.2527, 0.7811, 0.5543], ["O", "1a", 0.2642, 0.7878, 0.0569], ["O", "1a", 0.2937, 0.8602, 0.3245], ["O", "1a", 0.2953, 0.1088, 0.0737], ["O", "1a", 0.2996, 0.1166, 0.5773], ["O", "1a", 0.3019, 0.8648, 0.8262], ["O", "1a", 0.3331, 0.2047, 0.8491], ["O", "1a", 0.3404, 0.5788, 0.8463], ["O", "1a", 0.3368, 0.5845, 0.3411], ["O", "1a", 0.3493, 0.2004, 0.3455], ["O", "1a", 0.5741, 0.0544, 0.7081], ["O", "1a", 0.5866, 0.0747, 0.2206], ["O", "1a", 0.5922, 0.4524, 0.2211], ["O", "1a", 0.6005, 0.4795, 0.7142], ["O", "1a", 0.6263, 0.5233, 0.4875], ["O", "1a", 0.6311, 0.5334, 0.9962], ["O", "1a", 0.6349, 0.771, 0.7397], ["O", "1a", 0.6278, 0.7747, 0.2382], ["O", "1a", 0.6594, 0.2348, 0.0099], ["O", "1a", 0.6651, 0.2415, 0.5184], ["O", "1a", 0.683, 0.8809, 0.0169], ["O", "1a", 0.6826, 0.8685, 0.5123], ["O", "1a", 0.9167, 0.7358, 0.38], ["O", "1a", 0.9242, 0.7488, 0.8915], ["O", "1a", 0.9231, 0.1165, 0.3948], ["O", "1a", 0.9237, 0.1208, 0.8855], ["O", "1a", 0.9444, 0.1736, 0.1359], ["O", "1a", 0.9493, 0.4394, 0.4108], ["O", "1a", 0.9632, 0.1934, 0.6586], ["O", "1a", 0.9752, 0.4499, 0.905]], "relaxed_in": "r²SCAN", "starting_structure": "a calculated one from the Materials Project"}, "ground_state": {"method": "r²SCAN", "program": "dft", "energy_above_hull_meV_per_atom": 54, "band_gap_eV": 1.09, "magnetic_order": "ferromagnetic", "kind_of_order_is_decided_in_this_method": false}, "notes_on_the_results": {"notes": ["The remaining notes are on the crystal's structure and ground state.", "The magnetic order is undecided, since the lowest states are too close to rank with confidence."]}, "run_times": {"this_property": ["HSE06 single point with band energies (58 atoms, 18 k-points, bands at 9 k-points, spin-polarised): 5.7 min on 32 vCPUs (AMD EPYC)."]}}